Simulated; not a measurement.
{"series": "The resistivity of foreign atoms on the Rh site of RhAl", "what_changes": "the foreign element", "about": "These values are gathered from the members' own records, and the series may have further members that aren't given here. A pair of members is compared in the methods that have both. The methods disagree on it if two put it in opposite orders, each by more than any stated margin, and it's otherwise too close to tell if one is within that margin. Signs are counted likewise. A percentage is null where the mean size is within the margin. Agreement between methods doesn't show that they're right.", "quantities": [{"quantity": "the added resistivity in the dilute limit, in µΩ·cm per at.%, as a mean over directions", "methods_and_checks": ["The cold residual resistivity of a lone relaxed defect, by plane-wave PAW DFT, with no spin–orbit coupling. This method passed its lab check on elemental metals. The main method differed from the measured residual resistivities of 67 solutes and vacancies, in 12 elemental metals, by 30% on average, where our limit for passing is 35%. The 6 vacancies were off by a factor of 1.6 on average (5 too high), and the 12 solutes in cobalt by a factor of 1.6 on average (11 too low). The worst was a magnetic solute, too low by a factor of 4.9 in r²SCAN, but within a quarter in three other functionals. The main method differed from 6 less certain values, among them Ru's only two, by a factor of 2.3 on average. We found no measurement for Rh, Ir or a compound."], "members": [{"member": "H bound to a vacancy on the Rh site", "r²SCAN": 9.85, "PBEsol": 9.73, "RPBE": 9.68, "LAK": 10.1}, {"member": "C bound to a vacancy on the Rh site", "note": "The small cell's value is 29% higher, so the large one's may not have converged.", "r²SCAN": 36.6, "PBEsol": 36.0, "RPBE": 34.3, "LAK": 37.8}, {"member": "N bound to a vacancy on the Rh site", "note": "Its r²SCAN energy of formation is about 0.3 eV lower than in the small cell, and so may not have converged.", "r²SCAN": 18.9, "PBEsol": 18.7, "RPBE": 18.1, "LAK": 19.8}, {"member": "O bound to a vacancy on the Rh site", "r²SCAN": 18.4, "PBEsol": 17.8, "RPBE": 17.4, "LAK": 19.7}, {"member": "F bound to a vacancy on the Rh site", "note": "The small cell's value is 34% higher, so the large one's may not have converged.", "r²SCAN": 22.9, "PBEsol": 22.7, "RPBE": 21.3, "LAK": 23.7}, {"member": "Mg", "r²SCAN": 7.89, "PBEsol": 7.76, "RPBE": 7.83, "LAK": 8.41}, {"member": "Si", "r²SCAN": 41.0, "PBEsol": 38.5, "RPBE": 37.7, "LAK": 42.0}, {"member": "Cl", "r²SCAN": 47.1, "PBEsol": 46.7, "RPBE": 44.8, "LAK": 48.5}, {"member": "Ti", "note": "It has a moment only in r²SCAN, PBEsol and RPBE, and r²SCAN tends to overstate metals' moments.", "r²SCAN": 20.9, "PBEsol": 33.2, "RPBE": 26.9}, {"member": "Co", "note": "Its final runs have a smearing of 0.03 eV, in place of our usual 0.1, unless this note says otherwise. It has a moment only in r²SCAN, and r²SCAN tends to overstate metals' moments.", "r²SCAN": 4.58, "PBEsol": 0.957, "RPBE": 0.922}, {"member": "Ni", "note": "Its final runs have a smearing of 0.03 eV, in place of our usual 0.1, unless this note says otherwise.", "r²SCAN": 4.86, "PBEsol": 4.89, "RPBE": 4.82, "LAK": 4.62}, {"member": "Cu", "r²SCAN": 7.36, "PBEsol": 7.49, "RPBE": 7.27, "LAK": 6.89}, {"member": "Ru", "note": "Its final runs have a smearing of 0.03 eV, in place of our usual 0.1, unless this note says otherwise.", "r²SCAN": 1.05, "PBEsol": 1.01, "RPBE": 1.05, "LAK": 1.11}, {"member": "W", "r²SCAN": 16.2, "PBEsol": 15.3, "RPBE": 15.5, "LAK": 18.4}], "agreement": {"margin": 0.1, "PBEsol against r²SCAN": {"on_each_member's_sign": {"agree": 14, "disagree": 0}, "on_each_pair's_order": {"agree": 89, "disagree": 1, "too_close_to_tell": 1}, "mean_difference": 0.225, "mean_absolute_difference_as_percent_of_the_mean_size": 8.5, "mean_absolute_difference_in_changes_between_members_as_percent_of_their_mean_size": 16.9}, "RPBE against r²SCAN": {"on_each_member's_sign": {"agree": 14, "disagree": 0}, "on_each_pair's_order": {"agree": 89, "disagree": 2}, "mean_difference": -0.716, "mean_absolute_difference_as_percent_of_the_mean_size": 8.5, "mean_absolute_difference_in_changes_between_members_as_percent_of_their_mean_size": 14.0}, "LAK against r²SCAN": {"on_each_member's_sign": {"agree": 12, "disagree": 0}, "on_each_pair's_order": {"agree": 65, "disagree": 0, "too_close_to_tell": 1}, "mean_difference": 0.743, "mean_absolute_difference_as_percent_of_the_mean_size": 4.5, "mean_absolute_difference_in_changes_between_members_as_percent_of_their_mean_size": 5.2}}}]}